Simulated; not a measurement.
{"formula": "C8H10N4", "space_group": "P2_1/c", "property": "refractive index and optical absorption", "method": {"name": "r²SCAN+rVV10 by independent particles, moved to HSE06's gap, without excitons, local fields, phonons or spin–orbit coupling", "program": "dft", "known_error": "In our tests on three crystals of molecules or rare-gas atoms the refractive index was 6 to 9% too high, partly because their relaxed cells are denser than the measured ones."}, "notes": ["Local fields, which are strong in a molecule or a molecular ion, would lower the index most along its bonds, and can halve the birefringence.", "The onsets rest on HSE06's gap, which is too narrow in such crystals, and leave out excitons, which lower a real edge and so take back much of that error, or reverse it. In our two tests, that gap lay 0.3 and 0.4 eV above the measured edge of absorption.", "Coordinates of k are in the reciprocal axes of the conventional cell.", "The remaining notes are on the crystal's structure and ground state.", "In a crystal of molecules, the gap in r²SCAN+rVV10 was typically 35 to 45% narrower than by G₀W₀ in our tests."], "values": {"refractive_index_at_long_wavelengths": 1.88, "electronic_permittivity": 3.52, "refractive_index_at_589_nm": 1.94, "refractive_index_at_589_nm_by_polarisation": {"along b": 1.76, "at 40° from a": 1.9, "at 50° from c": 2.14}, "birefringence_at_long_wavelengths": 0.329, "birefringence_at_589_nm": 0.387, "abbe_number": 18, "onset_of_direct_absorption_at_1_per_μm_eV": 3.98, "onset_above_band_gap_eV": 0.09, "onset_of_direct_absorption_at_10_per_μm_eV": 4.02, "direct_absorption_at_589_nm_per_μm": 0, "efficiency_of_an_ideal_solar_cell_0.5_μm_thick_by_direct_absorption_percent": 0.0}, "structure": {"cell": {"a": 4.96, "b": 7.568, "c": 9.628, "beta": 100.12}, "sites": [["C", "4e", 0.0718, 0.1186, 0.4035], ["C", "4e", 0.1553, 0.5089, 0.1371], ["C", "4e", 0.2254, 0.1096, 0.5382], ["C", "4e", 0.317, 0.5166, 0.2828], ["H", "4e", -0.0177, 0.5918, 0.3638], ["H", "4e", 0.1285, 0.2144, 0.3304], ["H", "4e", 0.2804, 0.5791, 0.486], ["H", "4e", 0.397, 0.1992, 0.5664], ["H", "4e", 0.3628, 0.5866, 0.7687], ["N", "4e", 0.1896, 0.5908, 0.3817], ["N", "4e", 0.4329, 0.5399, 0.6826]], "relaxed_in": "r²SCAN+rVV10", "starting_structure": "a measured one from the Crystallography Open Database"}, "ground_state": {"method": "r²SCAN+rVV10", "program": "dft", "energy_above_hull_meV_per_atom": 131, "magnetic_order": "none"}, "notes_on_the_results": {"notes": ["Every transition is moved up by 0.84 eV, which makes the least direct gap 3.98 eV, as in HSE06. The band gap in HSE06 is 3.89 eV, and without phonons nothing is absorbed between the two.", "The transition across r²SCAN+rVV10's least direct gap, at a point near k = (0.44, 0, −0.6), is weak: its Kane energy 2|p|²/m is 0.76 eV, as a mean over polarisations. The first transition at that point whose mean Kane energy is 1 eV or more lies 0.81 eV higher. But absorption is strong just above that gap, so the transition across the least direct gap doesn't describe the edge.", "The polarisations' onsets lie close together: their spread, from where one reaches 1 per μm to where all do, is 0.04 eV.", "Up to 11 eV, the mean ε₂, smoothed by 0.1 eV, has 5 peaks, of which the lowest in energy and the most prominent are 2.5 at 4.3 eV, 5.1 at 5.3 eV, 3.9 at 6.2 eV and 1.6 at 7.8 eV.", "The remaining notes are on the crystal's structure and ground state.", "Its volume ends 8% smaller than in the measured structure from which it began. The calculation leaves out thermal and zero-point expansion."]}, "run_times": {"this_property": ["HSE06 single point with band energies (44 atoms, 16 k-points, bands at 6 k-points): 16 s on 16 vCPUs (AMD EPYC).", "r²SCAN+rVV10 single point with independent-particle optics (44 atoms, 54 k-points, 157 bands, k·p interpolation between the k-points): 27 s on 16 vCPUs (AMD EPYC).", "r²SCAN+rVV10 single point with independent-particle optics (44 atoms, 54 k-points, 1 k-point for the optics, 59 empty bands): 15 s on 16 vCPUs (AMD EPYC).", "Together these used 15 vCPU-minutes."]}}